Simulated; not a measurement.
{"film": "MoSi2", "face": "tetragonal MoSi₂(112)", "precursor": "MoH2Cp2", "co_reactants": ["Si2H6"], "abbreviations": {"CpH": "cyclopentadiene, C5H6", "Cp": "cyclopentadienyl, C5H5"}, "about": "A calculated cycle of thermal atomic layer deposition (ALD), in growth on one face of the film itself, so it says nothing of nucleation on another material. Its values are calculated, and use a measurement only where they say so. The precursor and the process may never have been tried, and volatility wasn't calculated. * marks an adsorbed species, (g) a gas and (s) a solid. Formulas show which atoms are joined, and no multiple bonds.", "caveat": "In rev-vdW-DF2's tests of this slab with Cl, CO and an adatom, a finer k-mesh than the energies' moved an energy of adsorption by up to 0.02 eV (1.8%), a wider cell (where the site was the same) by 0.03 eV (2.3%), and more held layers by 0.09 eV (7.4%), where the percentages are of those energies' mean size. Its outer atoms shift off their symmetric places, in patterns that lie within 0.02 eV a cell of one another. The film is taken to be this form of the crystal, though it may grow in another, or be amorphous.", "series": ["Thermal ALD on tetragonal MoSi₂(112) with Si2H6, in which the metal's precursor changes", "Thermal ALD on tetragonal MoSi₂(112) from MoH2Cp2, in which the co-reactant changes", "Thermal ALD from MoH2Cp2 and Si2H6, in which the film or its face changes"], "conditions": "MoH2Cp2 at 10 Pa for 2 s, then Si2H6 at 100 Pa for 10 s, each followed by 5 s in vacuum.", "method": {"slab": "The slab was cut from the crystal at rev-vdW-DF2's lattice (a = 3.215, c = 7.867 Å), and is 8.3 Å thick, with its lowest 57% of atoms held and Si outermost. In rev-vdW-DF2 it had the lowest surface energy of 19 endings of 9 low-index faces that aren't polar, each in its smallest cell, at chemical potentials midway between those of the film's equilibria with its two neighbouring solids.", "dft": "Plane-wave PAW DFT in our DFT code. Each adsorbed fragment and each step was calculated alone on a slab about 11 to 14 Å wide. Learned potentials proposed poses and paths, and rev-vdW-DF2 gave the structures and the adsorbates' harmonic vibrations. r²SCAN+rVV10, optB88-vdW and RPBE are single points on those. optB88-vdW is close kin to rev-vdW-DF2, so their agreement shows little. RPBE has no dispersion, and can leave a molecule unbound on those structures, which acts as a false barrier to its landing, so its kinetics means little for bulky precursors.", "network": "The steps were listed by rule: the loss of each ligand, the scissions of small fragments, chosen transfers of H and of ligands, and the ways to volatile products. A step outside that list may be faster. A metal complex or silane that any of our cycles doses is taken only in the pose in which it lands, even where a step makes it on the face. Some have a form that is lower by 0.2 to about 2 eV, so such a step can be far too slow. A larger ligand breaks down only by the one or two routes that a rough search with the learned potential PET-MAD found easiest, and takes H in one order. That choice matters: for one Ru precursor, adding other cycles' carbon fragments cut the growth 7 to 600 times, and the precursor's own deposition thousands of times.", "rates": "Harmonic transition-state theory, on the adsorbates' own modes less a saddle's lowest, with those under 50 cm⁻¹ raised to that, and ideal gases with their full entropy. There's no tunnelling, and equivalent paths count once. Diffusion and a molecule's landing in its adsorbed state are assumed to have no barrier. An atom joins or leaves a solid, with no barrier, as a bare adatom. On a flat face a lone one usually lies well above the solid, so the last ligand may leave more easily at a real step or island. A metal atom can also do so with one of the face's O, as at a kink, and in a further run with one halogen. Either can give etching, which may or may not be real. Where DFT's layers of a compound film's own elements, or of Al or Zn, gather into islands, atoms also pass straight between those and the solids, which can speed etching as well as growth, though a step's values are a lone adatom's. Other atoms first have to leave theirs.", "simulation": "Our own mean-field rate equations, with 15 sites a nm² and nothing fitted to measurements, ran from the clean face for up to 100 cycles. Residues can go on building up for thousands, so even a growth that isn't marked as still changing may later fall, or stop. By-products never return, one with a metal, Si or B but no C or H leaves no faster than its vapour pressure in that functional allows (where it isn't also a reactant, and the calculated solids and 100 Pa of O2 can make it up; RPBE's is often many powers of ten above the others', and can give false etching), and the face keeps its structure. In a cycle, residues stay on top and block the face, and a solid that their chemical potentials favour is only noted. The precursor was also run by itself, on the steps that all its cycles on this face share, and once more with its metal's carbides, nitrides, oxides and phosphides free to grow and one atomic layer of the film within reach. Any carbon of its own can also become graphite, with no barrier, in a third such run, and in no other. In those three its own O, and its N except on a nitride, are crowded as its other fragments are. No other solid has a surface of its own, so the model can miss the growth of an oxide that ends a real window. The cycles ended sooner only where they repeated exactly, or were very slow to integrate. Any others are marked as still changing if their deposit varied by over 5% plus 0.005 atoms a nm² in the last 30, unless they swing. A swing's mean can depend on the time steps. The metal and each calculated compound of the film's two elements can grow, with no barrier to nucleation or to mixing, though a bare metal atom reaches a compound only through its pure solid, and one atomic layer of the earlier film can react in each cycle, or in the whole of a reactant's run by itself. Many windows rest on that depth. Si or B that nothing takes up stays adsorbed, so its dose limits itself by assumption. Bare foreign adatoms that are under 1e-20 a site name no solid, unless the face also holds islands of them, or bare carbon chains.", "crowding": "A fragment's binding weakens as in DFT's layers of it, or of one with the same two or more atoms other than H, and steeply beyond the densest, which a small cell can make too sharp for a large ligand. Any other, and NH3, is raised by the layer's spreading pressure times its van der Waals footprint, and if it's volatile by at most its binding. Any attraction in DFT's layers is left out, unless single atoms gather into islands. A gas with a calculated vapour pressure counts as volatile above 1e-4 Pa, a sharp switch that can itself start or stop the growth. Only this cycle's own layers lend their curves, so another cycle on this face may crowd the same fragment differently. A molecule that may lie on top of the layer takes almost no room, so one that evaporates slowly can pile up past a layer. A metal complex's saddle is raised as its reactants are, and any other by the mean of its two sides. There are no hydrogen bonds between unlike species, so NH3 and H2O are hindered too much. In 5678 of our rev-vdW-DF2 calculations of a fragment or a saddle in a layer of another, made after this rule was chosen, the mean rise was 0.52 eV, and 0.80 eV by this rule, whose mean error was 0.50 eV (77% of the rises' mean size). 40% of those layers were of O, CO, Cl or F, and 75% on pure metals. A full layer can jam, since a step's products need their whole size in it, which can give a false lack of growth. Growth can be very sensitive to those sizes: making one residue 7% smaller cut one cycle's a hundredfold, and giving fragments that differ only in H their own sizes, in place of one, moved some onsets by over 200 K, in several functionals alike. The model also assumes that H crowds only H, that bare metal atoms crowd only each other, that a co-reactant's own O, N, halogen, Si, B, Al or Zn species crowd only each other (but for O beside a halide or oxide precursor), and that all the rest crowd each other. In DFT's layers those groups do crowd each other. The assumption stands in for a real layer's defects and for reactions on top of it, so the groups' amounts can add up to more than a real face holds. One further run has a single group. Where a layer was calculated in two cells, and its lone fragment binds more strongly in the wider one than in the narrower, that gain is left out, as is any smaller repulsion."}, "checks_against_measurements": ["This model missed our pass mark against published processes (70% of each outcome right, and temperatures within 50 K, better than guessing their median and 75% in order). So did an earlier version, whose cases guided its changes. It ran at its own doses, on flat faces, and is fitted to no case, but wasn't built blind to any. Growth counted, self-limited or not, at any temperature that the paper tried, unless one foreign solid stayed favoured. The figures are rev-vdW-DF2's. Its new cases are too few for a pass. Of 6 processes that grew the metal, it grew it in 3, but all of those are just old cases with one more dose. In 6 that grew an oxide or a nitride, it grew no metal, but nothing else either. For 7 precursors, its temperatures of decomposition were a mean 219 K from the published ones (42% of the absolute temperature; +162 K with its sign), or 120 K (23%; +40 K) if their carbon can become graphite, against 85 K for guessing their median. Many of the published ones are only upper bounds, and one is disputed. On the old cases, which are no test of the changes, it grew the metal in 19 of the 24 that did (RPBE in 4, and rev-vdW-DF2 in 2 if every adsorbate crowds every other), and wrongly in 3 of the 11 that didn't. It was off by 78 K (16%; +58 K) in 18 lowest reported temperatures of growth, against 47 K for guessing, and by 267 K (50%; +255 K) in 8 of decomposition, or 126 K (24%; +37 K) with graphite, against 86 K. Temperatures outside 50 to 650 °C count as those ends, and without graphite 9 of the 15 precursors didn't decompose below 650 °C. Most of the processes that grew the metal burn the ligands of Ru, Rh or Ir, and none confirms the model's growth from a chloride, or of a silicide or an aluminide.", "Against the tabulated enthalpies of 26 whole reactions of 12 precursors (halides, carbonyls and RuO₄), for each molecule of precursor, the mean absolute error was 1.57 eV (47% of the mean size) in rev-vdW-DF2, 1.59 (47%) in r²SCAN+rVV10, 1.94 (57%) in optB88-vdW and 1.76 (52%) in RPBE. Every one was too far uphill in every method, so the methods' spread doesn't show this error. VASP repeated three of them in all but RPBE, and was a further 0.05 to 0.36 eV uphill (2% to 13% of the error). In rev-vdW-DF2, 93 differences between them of over 0.3 eV (5.1 on average) were 15% off, and 95% had the right sign. So rev-vdW-DF2 missed our pass mark (0.5 eV and 15%). For 3 that burn two precursors' ligands, the mean absolute error was 5.53 eV (8.9% of the mean size) in rev-vdW-DF2, 4.46 (7.1%) in r²SCAN+rVV10, 5.67 (9.1%) in optB88-vdW and 4.88 (7.8%) in RPBE. So rev-vdW-DF2 missed our pass mark (the same).", "Against 15 barriers of small molecules on Ru, Rh, Ir and NiAl, derived from measurements (three are those of functionals that match molecular beams, one of them RPBE), the mean absolute error was 0.41 eV (46% of the mean size) in rev-vdW-DF2, 0.50 (55%) in r²SCAN+rVV10, 0.35 (39%) in optB88-vdW and 0.16 (18%) in RPBE. On average rev-vdW-DF2 put the 7 from the gas 0.56 eV (77%) too low, the 5 splittings on the surface 0.29 eV (31%) too low and the 3 recombinations 0.28 eV (22%) too high. In rev-vdW-DF2, 29 differences between them of over 0.2 eV (0.87 on average) were 58% off, and 86% had the right sign. So rev-vdW-DF2 missed our pass mark (0.2 eV and 25%, with differences under 50% off and 85% right in sign). RPBE met it. Trends between faces are barely tested. No measured case had a halogen, a precursor or a large ligand, or was on Mo or a silicide.", "Against 9 binding energies of H, O and small molecules on Ru, Rh and Ir, derived from measurements, the mean absolute error was 0.33 eV (29% of the mean size) in rev-vdW-DF2, 0.49 (43%) in r²SCAN+rVV10, 0.33 (29%) in optB88-vdW and 0.29 (25%) in RPBE. In rev-vdW-DF2, all of them were too strong. RPBE's error is mostly that of NH₃ and two alkanes, which it binds too weakly or not at all. In rev-vdW-DF2, 7 differences between them of over 0.2 eV (0.61 on average) were 25% off, and 100% had the right sign. So rev-vdW-DF2 missed our pass mark (0.2 eV and 25%, with differences under 50% off and 85% right in sign). Trends between faces are barely tested. No measured case had a halogen, a precursor or a large ligand, or was on Mo or a compound."], "this_network": {"fragments": 58, "steps": {"with a saddle": 77, "with no saddle on their lowest proposed path": 3, "with an estimated top": 3}, "layers": 12}, "how_steps_are_given": "Each functional's list is the reaction energy and the barrier (electronic, in eV), and log10 of the rate constant per second at 200, 300 and 400 °C. All are for the bare face, and count from reactants that lie apart, so crowding changes them. A rate is the constant times each reactant's coverage, and a landing's is for one site at its dose's pressure. The bonds and the prefactor are rev-vdW-DF2's, and the prefactor goes with the electronic barrier at 300 °C. The lists of fastest steps rank only scissions, chosen transfers and desorption, and not additions or most other reverse steps, which may be faster.", "cycle": {"simulation": "rev-vdW-DF2's at 650 °C", "outcome": "self-limited growth, with solid SiC favoured", "its last cycle's balance for each Mo atom, to two figures, without traces but with side reactions, which an endless supply of gas can make huge": "MoH2Cp2(g) + Si2H6(g) → MoSi2(s) + 0.67 CpH(g) + 3.3 C2H2(g) + 3.7 H2(g)", "route": "One closed route along that cycle's net flows, for one unit of MoSi2. Others run beside it, so its net reaction needn't be the balance.", "net": {"reaction": "MoH2Cp2(g) + Si2H6(g) → MoSi2(s) + CpH(g) + 5/2 C2H2(g) + 7/2 H2(g)", "electronic energy, and free energy at 200, 300 and 400 °C with each gas at 1 bar, in eV": {"rev-vdW-DF2": [3.55, -0.02, -0.7, -1.38], "r²SCAN+rVV10": [3.9, 0.33, -0.35, -1.03], "optB88-vdW": [3.76, 0.2, -0.48, -1.16], "RPBE": [3.2, -0.36, -1.04, -1.72]}, "agreement": "The functionals agree on the sign at 300 °C, where they differ by up to 0.69 eV, or 107% of its mean size.", "by_other_methods": {"about": "Enthalpy at 298 K, partly from measurement. The gases and the solid's free atoms are in each method, in Gaussians, with rev-vdW-DF2's vibrations. The atoms condense by their elements' measured enthalpies of sublimation (CRC Handbook, 2000), and a compound forms from its elements in rev-vdW-DF2. It has no spin–orbit coupling, whose lowering of a heavy atom would put deposition further downhill. No rate or simulation uses it. Against the tabulated enthalpies of 12 reductions of gaseous halides and oxides by H₂, the mean absolute error was 0.46 eV (20% of the mean size) in ωB97M-V, 0.55 (23%) in ωB97M(2) and 0.35 (15%) in CCSD(T). So ωB97M-V missed our pass mark (0.5 eV and 15%). On the 26 reactions by which the slabs' methods were checked, the mean absolute error was 0.72 eV (21% of the mean size) in ωB97M-V, 0.85 (25%) in ωB97M(2) and 0.32 (9.4%) in CCSD(T). On the 3 that burn ligands, the mean absolute error was 1.68 eV (2.7% of the mean size) in ωB97M-V, 1.68 (2.7%) in ωB97M(2) and 0.32 (2.1%) in CCSD(T) (on the 1 that gave a value). No scored case had Rh or Ir.", "enthalpy_at_25_°C_eV": {"CCSD(T)": 2.35, "ωB97M-V": 2.47, "ωB97M(2)": 2.95}}}, "doses": [{"dose": "MoH2Cp2", "sum": "MoH2Cp2(g) → Mo(cyclo[CCHCHCHCH])* + CpH(g) + H2(g)", "steps": [{"step": "MoH2Cp2(g) → MoH2Cp2*", "rev-vdW-DF2": [-1.34, 0.0, 3.7, 3.7, 3.7], "r²SCAN+rVV10": [-1.46, 0.0, 3.7, 3.7, 3.7], "optB88-vdW": [-1.41, 0.0, 3.7, 3.7, 3.7], "RPBE": [-0.1, 0.0, -0.4, -0.4, -0.3]}, {"step": "MoH2Cp2* → MoHCp2* + H*", "rev-vdW-DF2": [-0.91, 0.37, 9.5, 10.1, 10.6], "r²SCAN+rVV10": [-1.05, 0.4, 9.2, 9.9, 10.3], "optB88-vdW": [-0.89, 0.42, 9.0, 9.7, 10.2], "RPBE": [-0.46, 0.55, 7.6, 8.5, 9.2], "bonds_at_the_saddle": "Mo–H 2.12 Å", "log10_prefactor": 13.4}, {"step": "MoHCp2* → MoCp2* + H*", "rev-vdW-DF2": [-0.37, 0.35, 10.4, 11.0, 11.5], "r²SCAN+rVV10": [-0.46, 0.35, 10.4, 11.0, 11.4], "optB88-vdW": [-0.42, 0.36, 10.3, 11.0, 11.4], "RPBE": [-0.48, 0.31, 10.8, 11.4, 11.8], "bonds_at_the_saddle": "Mo–H 2.54 Å", "log10_prefactor": 14.1}, {"step": "MoCp2* → Mo(Cp)* + (Cp)*", "rev-vdW-DF2": [-1.89, 0.35, 9.7, 10.3, 10.8], "r²SCAN+rVV10": [-1.99, 0.41, 9.1, 9.8, 10.3], "optB88-vdW": [-1.82, 0.35, 9.7, 10.4, 10.8], "RPBE": [-2.09, 0.25, 10.8, 11.2, 11.5], "bonds_at_the_saddle": "Mo–C 2.69 Å", "log10_prefactor": 13.4}, {"step": "Mo(Cp)* → Mo(cyclo[CCHCHCHCH])* + H*", "rev-vdW-DF2": [0.13, 2.1, -8.1, -4.4, -1.9], "r²SCAN+rVV10": [0.09, 2.23, -9.4, -5.6, -2.8], "optB88-vdW": [0.12, 2.16, -8.7, -5.0, -2.3], "RPBE": [0.18, 2.22, -9.4, -5.5, -2.8], "bonds_at_the_saddle": "C–H 1.75 Å", "log10_prefactor": 14.0}, {"step": "(Cp)* + H* → CpH*", "rev-vdW-DF2": [-0.27, 0.92, 4.2, 5.9, 7.1], "r²SCAN+rVV10": [-0.23, 1.03, 3.1, 5.0, 6.3], "optB88-vdW": [-0.24, 0.97, 3.8, 5.5, 6.7], "RPBE": [-0.26, 0.83, 5.2, 6.7, 7.8], "bonds_at_the_saddle": "C–H 1.63 Å", "log10_prefactor": 14.0}, {"step": "CpH* → CpH(g)", "rev-vdW-DF2": [1.83, 1.83, -0.4, 2.9, 5.1], "r²SCAN+rVV10": [1.97, 1.97, -1.8, 1.7, 4.1], "optB88-vdW": [1.85, 1.85, -0.6, 2.7, 5.0], "RPBE": [0.84, 0.84, 10.2, 11.6, 12.5], "log10_prefactor": 19.0}, {"step": "2 H* → H2*", "rev-vdW-DF2": [0.98, 1.68, -3.9, -0.9, 1.2], "r²SCAN+rVV10": [1.19, 1.86, -5.8, -2.5, -0.1], "optB88-vdW": [1.0, 1.76, -4.7, -1.6, 0.6], "RPBE": [0.97, 1.75, -4.6, -1.5, 0.7], "bonds_at_the_saddle": "H–H 0.95 Å", "log10_prefactor": 13.8}, {"step": "H2* → H2(g)", "rev-vdW-DF2": [0.06, 0.06, 11.5, 11.4, 11.4], "r²SCAN+rVV10": [0.06, 0.06, 11.5, 11.5, 11.4], "optB88-vdW": [0.08, 0.08, 11.3, 11.3, 11.2], "RPBE": [-0.02, 0.0, 12.3, 12.1, 12.0], "log10_prefactor": 12.0}]}, {"dose": "Si2H6", "sum": "Mo(cyclo[CCHCHCHCH])* + Si2H6(g) → MoSi2(s) + 5/2 C2H2(g) + 5/2 H2(g)", "steps": [{"step": "Mo(cyclo[CCHCHCHCH])* → Mo* + cyclo[CCHCHCHCH]*", "rev-vdW-DF2": [2.08, 3.1, -18.3, -12.6, -8.6], "r²SCAN+rVV10": [2.21, 3.34, -20.9, -14.7, -10.4], "optB88-vdW": [2.04, 2.93, -16.5, -11.1, -7.3], "RPBE": [2.17, 2.85, -15.6, -10.4, -6.7], "bonds_at_the_saddle": "Mo–C 3.40 Å", "log10_prefactor": 14.7}, {"step": "cyclo[CCHCHCHCH]* → CHCHCHCHC*", "rev-vdW-DF2": [-0.31, 0.82, 4.7, 6.1, 7.2], "r²SCAN+rVV10": [-0.44, 0.77, 5.2, 6.6, 7.5], "optB88-vdW": [-0.37, 0.81, 4.8, 6.2, 7.2], "RPBE": [-0.12, 0.84, 4.5, 5.9, 7.0], "bonds_at_the_saddle": "C–C 2.12 Å", "log10_prefactor": 13.4}, {"step": "CHCHCHCHC* → CHCHCHCH* + C*", "rev-vdW-DF2": [1.33, 2.41, -11.2, -6.8, -3.6], "r²SCAN+rVV10": [1.43, 2.61, -13.4, -8.5, -5.1], "optB88-vdW": [1.28, 2.3, -10.0, -5.8, -2.8], "RPBE": [1.16, 2.25, -9.6, -5.4, -2.4], "bonds_at_the_saddle": "C–C 2.89 Å", "log10_prefactor": 14.4}, {"step": "CHCHCHCH* → CHCHCHC* + H*", "rev-vdW-DF2": [-0.33, 0.84, 5.6, 7.0, 7.9], "r²SCAN+rVV10": [-0.37, 0.98, 4.1, 5.8, 6.9], "optB88-vdW": [-0.36, 0.86, 5.4, 6.8, 7.8], "RPBE": [-0.28, 0.81, 6.0, 7.3, 8.2], "bonds_at_the_saddle": "C–H 1.52 Å", "log10_prefactor": 14.4}, {"step": "CHCHCHC* → CHCHCH* + C*", "rev-vdW-DF2": [1.12, 1.88, -6.5, -3.1, -0.7], "r²SCAN+rVV10": [1.16, 1.95, -7.2, -3.6, -1.1], "optB88-vdW": [1.08, 1.92, -6.8, -3.4, -0.9], "RPBE": [1.09, 1.98, -7.5, -3.9, -1.4], "bonds_at_the_saddle": "C–C 2.07 Å", "log10_prefactor": 13.5}, {"step": "Si2H6(g) → Si2H6*", "rev-vdW-DF2": [-0.39, 0.0, 5.0, 5.0, 4.9], "r²SCAN+rVV10": [-0.38, 0.0, 5.0, 5.0, 4.9], "optB88-vdW": [-0.46, 0.0, 5.0, 5.0, 4.9], "RPBE": [0.21, 0.21, 0.2, 0.8, 1.3]}, {"step": "CHCHCH* → C2H2* + CH*", "rev-vdW-DF2": [-0.21, 1.11, 1.6, 3.6, 5.0], "r²SCAN+rVV10": [-0.33, 1.17, 1.0, 3.1, 4.5], "optB88-vdW": [-0.18, 1.17, 1.0, 3.1, 4.6], "RPBE": [0.01, 1.26, 0.1, 2.3, 3.9], "bonds_at_the_saddle": "C–C 1.83 Å", "log10_prefactor": 13.4}, {"step": "Si2H6* → SiH3SiH2* + H*", "rev-vdW-DF2": [-1.16, 0.42, 8.3, 8.9, 9.4], "r²SCAN+rVV10": [-1.33, 0.43, 8.2, 8.8, 9.3], "optB88-vdW": [-1.14, 0.5, 7.4, 8.2, 8.8], "RPBE": [-1.17, 0.47, 7.7, 8.4, 9.0], "bonds_at_the_saddle": "Si–H 1.65 Å", "log10_prefactor": 12.6}, {"step": "SiH3SiH2* → SiH2* + SiH3*", "rev-vdW-DF2": [-0.49, 0.59, 6.3, 7.4, 8.2], "r²SCAN+rVV10": [-0.58, 0.6, 6.2, 7.3, 8.1], "optB88-vdW": [-0.42, 0.65, 5.6, 6.8, 7.7], "RPBE": [-0.38, 0.7, 5.2, 6.5, 7.4], "bonds_at_the_saddle": "Si–Si 2.40 Å", "log10_prefactor": 12.6}, {"step": "SiH3* → SiH2* + H*", "rev-vdW-DF2": [-0.35, 0.28, 8.9, 9.3, 9.6], "r²SCAN+rVV10": [-0.47, 0.24, 9.2, 9.6, 9.9], "optB88-vdW": [-0.28, 0.4, 7.5, 8.2, 8.7], "RPBE": [-0.2, 0.49, 6.6, 7.4, 8.0], "bonds_at_the_saddle": "Si–H 1.99 Å", "log10_prefactor": 11.7}, {"step": "SiH2* → SiH* + H*", "times": "2", "rev-vdW-DF2": [-0.22, 0.57, 6.9, 7.9, 8.6], "r²SCAN+rVV10": [-0.29, 0.65, 6.1, 7.3, 8.1], "optB88-vdW": [-0.13, 0.63, 6.4, 7.4, 8.2], "RPBE": [-0.25, 0.64, 6.2, 7.3, 8.1], "bonds_at_the_saddle": "Si–H 2.00 Å", "log10_prefactor": 13.0}, {"step": "SiH* → Si* + H*", "times": "2", "rev-vdW-DF2": [-0.4, 0.44, 8.8, 9.6, 10.1], "r²SCAN+rVV10": [-0.34, 0.53, 7.9, 8.8, 9.5], "optB88-vdW": [-0.42, 0.46, 8.6, 9.4, 10.0], "RPBE": [-0.44, 0.44, 8.8, 9.6, 10.1], "bonds_at_the_saddle": "Si–H 1.57 Å", "log10_prefactor": 13.4}, {"step": "CH* + C* → CHC*", "rev-vdW-DF2": [-0.61, 1.48, -2.4, 0.4, 2.3], "r²SCAN+rVV10": [-0.64, 1.64, -4.1, -1.1, 1.1], "optB88-vdW": [-0.55, 1.5, -2.6, 0.1, 2.1], "RPBE": [-0.65, 1.5, -2.6, 0.1, 2.1], "bonds_at_the_saddle": "C–C 1.85 Å", "log10_prefactor": 13.3}, {"step": "2 C* → C2*", "times": "1/2", "rev-vdW-DF2": [-0.5, 1.51, -2.4, 0.4, 2.3], "r²SCAN+rVV10": [-0.55, 1.57, -3.0, -0.2, 1.9], "optB88-vdW": [-0.42, 1.55, -2.9, 0.0, 2.0], "RPBE": [-0.57, 1.51, -2.4, 0.3, 2.3], "bonds_at_the_saddle": "C–C 1.92 Å", "log10_prefactor": 13.6}, {"step": "C2* + H* → CHC*", "times": "1/2", "rev-vdW-DF2": [-1.06, 1.01, 2.7, 4.5, 5.7], "r²SCAN+rVV10": [-1.11, 1.16, 1.0, 3.1, 4.6], "optB88-vdW": [-1.02, 1.01, 2.6, 4.5, 5.7], "RPBE": [-1.02, 1.08, 1.9, 3.8, 5.2], "bonds_at_the_saddle": "C–H 1.87 Å", "log10_prefactor": 13.3}, {"step": "CHC* + H* → C2H2*", "times": "3/2", "rev-vdW-DF2": [0.24, 1.21, 0.7, 2.9, 4.5], "r²SCAN+rVV10": [0.24, 1.29, -0.1, 2.3, 3.9], "optB88-vdW": [0.28, 1.27, 0.1, 2.4, 4.1], "RPBE": [0.26, 1.24, 0.5, 2.7, 4.3], "bonds_at_the_saddle": "C–H 1.77 Å", "log10_prefactor": 13.6}, {"step": "C2H2* → C2H2(g)", "times": "5/2", "rev-vdW-DF2": [2.32, 2.32, -6.7, -2.5, 0.4], "r²SCAN+rVV10": [2.58, 2.58, -9.5, -4.8, -1.5], "optB88-vdW": [2.24, 2.24, -5.8, -1.8, 1.1], "RPBE": [1.64, 1.64, 0.5, 3.5, 5.5], "log10_prefactor": 17.9}, {"step": "2 H* → H2*", "times": "5/2", "values": "as above"}, {"step": "H2* → H2(g)", "times": "5/2", "values": "as above"}, {"step": "Mo* → Mo(s)", "reaction_energy_eV": {"rev-vdW-DF2": -0.7, "r²SCAN+rVV10": -0.64, "optB88-vdW": -0.71, "RPBE": -0.48}}, {"step": "1/2 Mo(s) + Si* → 1/2 MoSi2(s)", "times": "2", "reaction_energy_eV": {"rev-vdW-DF2": -0.72, "r²SCAN+rVV10": -0.85, "optB88-vdW": -0.66, "RPBE": -0.72}}]}]}, "competing_reactions": {"fastest_steps_of_each_reactant_and_ligand": {"MoH2Cp2*": [{"step": "MoH2Cp2* → MoHCp2* + H*", "values": "as above"}, {"step": "MoH2Cp2* → MoH2Cp2(g)", "rev-vdW-DF2": [1.34, 1.34, 3.9, 6.2, 7.8], "r²SCAN+rVV10": [1.46, 1.46, 2.6, 5.2, 6.9], "optB88-vdW": [1.41, 1.41, 3.2, 5.6, 7.3], "RPBE": [0.1, 0.1, 13.0, 13.1, 13.1], "log10_prefactor": 18.0}, {"step": "MoH2Cp2* + H* → MoHCp2* + H2*", "rev-vdW-DF2": [0.07, 0.94, 3.1, 4.8, 5.9], "r²SCAN+rVV10": [0.14, 1.11, 1.4, 3.3, 4.7], "optB88-vdW": [0.11, 0.96, 2.9, 4.6, 5.8], "RPBE": [0.51, 1.01, 2.4, 4.2, 5.4], "bonds_at_the_saddle": "Mo–H 2.13 Å, H–H 0.92 Å", "log10_prefactor": 13.1}], "Si2H6*": [{"step": "Si2H6* → Si2H6(g)", "rev-vdW-DF2": [0.39, 0.39, 11.4, 12.0, 12.3], "r²SCAN+rVV10": [0.38, 0.38, 11.6, 12.1, 12.4], "optB88-vdW": [0.46, 0.46, 10.7, 11.3, 11.8], "RPBE": [-0.21, 0.0, 13.0, 13.1, 13.1], "log10_prefactor": 15.4}, {"step": "Si2H6* → SiH3SiH2* + H*", "values": "as above"}, {"step": "Si2H6* → 2 SiH3*", "note": "Its top is the highest of several saddles.", "rev-vdW-DF2": [-1.29, 0.57, 6.0, 7.0, 7.7], "r²SCAN+rVV10": [-1.45, 0.52, 6.5, 7.4, 8.1], "optB88-vdW": [-1.28, 0.67, 5.0, 6.2, 7.0], "RPBE": [-1.35, 0.73, 4.2, 5.6, 6.5], "bonds_at_the_saddle": "Si–Si 2.58 Å", "log10_prefactor": 12.0}], "(Cp)*": [{"step": "(Cp)* → cyclo[CCHCHCHCH]* + H*", "rev-vdW-DF2": [-0.09, 1.48, -0.1, 2.4, 4.2], "r²SCAN+rVV10": [-0.15, 1.57, -1.1, 1.6, 3.5], "optB88-vdW": [-0.03, 1.52, -0.5, 2.1, 3.9], "RPBE": [0.04, 1.42, 0.5, 2.9, 4.6], "bonds_at_the_saddle": "C–H 1.54 Å", "log10_prefactor": 15.5}]}, "the_precursor_alone": {"about": "One dose and purge of the precursor on the clean face at 400 °C, in rev-vdW-DF2's simulation.", "gases_given_off_less_taken_up_per_nm2": {"MoH2Cp2(g)": -3.2, "CpH(g)": 3.2, "H2(g)": 1.7}, "left_on_each_nm2": {"Mo(Cp)*": 2.9, "Mo(cyclo[CCHCHCHCH])*": 0.28, "H*": 0.14}, "one_of_its_routes": "MoH2Cp2(g) → Mo(Cp)* + CpH(g) + 1/2 H2(g)", "steps": [{"step": "MoH2Cp2(g) → MoH2Cp2*", "values": "as above"}, {"step": "MoH2Cp2* → MoHCp2* + H*", "values": "as above"}, {"step": "MoHCp2* → MoCp2* + H*", "values": "as above"}, {"step": "MoCp2* → Mo(Cp)* + (Cp)*", "values": "as above"}, {"step": "(Cp)* + H* → CpH*", "values": "as above"}, {"step": "CpH* → CpH(g)", "values": "as above"}, {"step": "2 H* → H2*", "times": "1/2", "values": "as above"}, {"step": "H2* → H2(g)", "times": "1/2", "values": "as above"}]}, "by_thermodynamics": {"about": "Each reactant's most favourable overall reaction by itself or with the film, whatever its rate, among the calculated solids and this network's gases, by rev-vdW-DF2's free energy at 300 °C.", "MoH2Cp2": {"reaction": "2 MoSi2(s) + MoH2Cp2(g) → 3 MoC(s) + 4 SiC(s) + 3 CH4(g)", "electronic energy, and free energy at 200, 300 and 400 °C with each gas at 1 bar, in eV": {"rev-vdW-DF2": [-5.44, -6.57, -6.76, -6.95], "r²SCAN+rVV10": [-5.77, -6.89, -7.08, -7.28], "optB88-vdW": [-6.06, -7.18, -7.37, -7.57], "RPBE": [-3.39, -4.51, -4.71, -4.9]}, "agreement": "The functionals agree on the sign at 300 °C, where they differ by up to 2.66 eV, or 41% of its mean size."}, "Si2H6": {"reaction": "Si2H6(g) → 2 Si(s) + 3 H2(g)", "electronic energy, and free energy at 200, 300 and 400 °C with each gas at 1 bar, in eV": {"rev-vdW-DF2": [-0.58, -1.56, -1.74, -1.92], "r²SCAN+rVV10": [-0.48, -1.46, -1.64, -1.82], "optB88-vdW": [-0.52, -1.49, -1.67, -1.86], "RPBE": [-0.12, -1.1, -1.28, -1.46]}, "agreement": "The functionals agree on the sign at 300 °C, where they differ by up to 0.46 eV, or 29% of its mean size."}}, "decomposition_in_the_gas": {"method": "Single points in Gaussian bases in our DFT code, on PBE0-D3(BJ) structures, for the single steps that a search with the learned potential OrbMol-v2 found likeliest. Saddles have transition-state theory's rates, and bonds that break without one a ceiling, from rejoining at every collision. The rates are for 10 Pa of the vapour in 100 Pa of N2, and are forward ones alone, so less is lost where the products rejoin. Surfaces, chains and routes of several steps aren't counted, and can be far faster. Against 5 measured rates of silanes' and aluminium alkyls' eliminations at high pressure, the rates were off by a mean factor of 18.1 in ωB97M-V, 19.8 in PBE0-D3(BJ) and 86.0 in r²SCAN-D4. As free-energy barriers, in ωB97M-V, 8 differences between them of over 0.2 eV (0.68 on average) were 29% off, and 100% had the right sign. So ωB97M-V missed our pass mark (tenfold, with differences under 50% off and 85% right in sign). No transition metal's rate was checked, nor the slowing at low pressure. These rates aren't in the simulation.", "MoH2Cp2": {"fastest_at_400_°C": "MoH2Cp2 → MoCp2 + H2", "doubts": ["Some of these results are doubtful; see the notes after them."], "log10 of a ceiling on the calculated channels' forward rate per second at 200, 300 and 400 °C": {"ωB97M-V": [-1.3, 1.6, 3.7], "PBE0-D3(BJ)": [-1.9, 1.2, 3.3], "r²SCAN-D4": [-2.4, 0.8, 3.0], "ωB97M(2)": [-4.0, -0.6, 1.8]}, "notes_on_the_results": {"doubts": ["The fastest channel, MoH2Cp2 → MoCp2 + H2, needs a change of spin, so its real rate may be lower by many powers of ten.", "CCSD(T)'s barrier of MoH2Cp2 → MoCp2 + H2 isn't given, as its restricted orbitals can't hold opposed spins."]}}, "Si2H6": {"fastest_at_400_°C": "Si2H6 → SiH4 + SiH2", "doubts": ["Some of these results are doubtful; see the notes after them."], "log10 of the calculated channels' forward rate per second at 200, 300 and 400 °C": {"ωB97M-V": [-7.6, -3.8, -1.2], "PBE0-D3(BJ)": [-9.8, -5.4, -2.5], "r²SCAN-D4": [-9.9, -5.5, -2.6], "ωB97M(2)": [-8.0, -4.1, -1.5], "CCSD(T)": [-8.0, -4.1, -1.5]}, "notes_on_the_results": {"doubts": ["This molecule is one of the check's. At 327 °C and high pressure, ωB97M-V's rate for single molecules is 25 times too fast."]}}}}, "simulated_growth": {"about": "Simulated every 25 °C. Growth is the metal's atoms a nm² in the last cycle, and counts from 0.15. It's unlimited, as in chemical vapour deposition, if it's over 30 or if a dose of the precursor by itself still deposits over a quarter as much after 200 to 1,900 s of it, on the shared steps, which lack any traps or routes that this cycle's add. That deposit may then still be changing, by tenfold or more. What one reactant deposits otherwise is named at about that share, and etching is a net loss of the metal. Such rates assume an endless supply of gas. Self-limited growth needn't be saturated, since the cycle may clear the residues that stop a reactant by itself. A window is where growth is self-limited, the metal's share of the deposit is within 9 at.% of the film's, the precursor doesn't go on depositing with its residues, and no foreign solid is named. One is named only if it's favoured at the end of every dose (in unlimited growth, of the precursor's), among the elements and the incomplete set of compounds, nearly all binary, that were calculated. The face also has to hold over one atom a nm² of each of its foreign elements, even if only in whole ligands, so a solid may be favoured within a window too. Of several, the one that gains most for each of its atoms is named, though another may be more stable. All four functionals put every checked deposition from a halide, a carbonyl or RuO4 too far uphill, by about half of its enthalpy's mean size, so a lack of growth, or etching, may be false even where they agree.", "doubt": "Any metal from the precursor by itself grows at this compound face's rates, though it would soon cover the face, so such growth may be false. The precursor's carbon has no sink in the model's main runs, so any that stays shuts the face, and limits the growth by assumption. A lack of deposition by the precursor alone, or a window's upper end, is therefore no sign that it's stable. In the other limit, if its carbon can also become graphite with no barrier, which may be too easy, the precursor alone still stops up to 650 °C in rev-vdW-DF2. Other residues, or fragments that don't reach bare C, can still shut the face, so that is no sign of stability either. Near or below the simulated amounts of Si*, DFT's layers rebuild the face or react, so their saturation is unsure, and a real face may go on reacting.", "rev-vdW-DF2": {"outcomes": {"50 to 225 °C": "no growth of MoSi2", "250 to 625 °C": "no growth of MoSi2, with solid SiC favoured", "650 °C": "self-limited growth, with solid SiC favoured"}, "°C": [100, 150, 200, 250, 300, 350, 400], "Mo in a cycle": [0, 0, 0, 0, 0, 0, 0], "Si in a cycle": [0, 0, 0, 0, 0, 0, 0], "Mo from the precursor alone, with no sink for its carbon": [0, 0, 0, 0, 0, 0, 0], "Mo from the precursor alone, if its residues can form solids, and its carbon graphite, with no barrier": [0, 0, 0, 0, 0, 0, 0], "C left in broken ligands by its first dose": [8.3, 2.8, 0.47, 0.051, 0.022, 0.15, 1.5], "at_400_°C_where_the_cycles_give_no_growth": {"left_on_each_nm2": {"Si*": 17, "Mo(cyclo[CCHCHCHCH])*": 3.2}, "most_limiting_step": "The face is still slowly filling with C, of which the doses remove less than they bring."}}, "r²SCAN+rVV10": {"outcomes": {"50 to 275 °C": "no growth of MoSi2", "300 to 650 °C": "no growth of MoSi2, with solid SiC favoured"}, "°C": [100, 150, 200, 250, 300, 350, 400], "Mo in a cycle": [0, 0, 0, 0, 0, 0, 0], "Si in a cycle": [0, 0, 0, 0, 0, 0, 0], "Mo from the precursor alone, with no sink for its carbon": [0, 0, 0, 0, 0, 0, 0], "Mo from the precursor alone, if its residues can form solids, and its carbon graphite, with no barrier": [0, 0, 0, 0, 0, 0, 0], "C left in broken ligands by its first dose": [11, 4.5, 1.0, 0.14, 0.017, 0.026, 0.23], "at_400_°C_where_the_cycles_give_no_growth": {"left_on_each_nm2": {"Si*": 17, "Mo(cyclo[CCHCHCHCH])*": 3.1, "Mo(Cp)*": 0.17}}}, "optB88-vdW": {"outcomes": {"50 to 200 °C": "no growth of MoSi2", "225 to 575 °C": "no growth of MoSi2, with solid SiC favoured", "600 °C": "self-limited growth, with solid SiC favoured", "625 to 650 °C": "self-limited growth, with solid SiC favoured; the precursor by itself deposits more if its residues can form MoC"}, "°C": [100, 150, 200, 250, 300, 350, 400], "Mo in a cycle": [0, 0, 0, 0, 0, 0, 0], "Si in a cycle": [0, 0, 0, 0, 0, 0, 0], "Mo from the precursor alone, with no sink for its carbon": [0, 0, 0, 0, 0, 0, 0], "Mo from the precursor alone, if its residues can form solids, and its carbon graphite, with no barrier": [0, 0, 0, 0, 0, 0, 0], "C left in broken ligands by its first dose": [8.4, 3.2, 0.57, 0.034, 0.0064, 0.059, 0.6], "at_400_°C_where_the_cycles_give_no_growth": {"left_on_each_nm2": {"Si*": 17, "Mo(cyclo[CCHCHCHCH])*": 3.2}, "most_limiting_step": "Mo(cyclo[CCHCHCHCH])* → Mo* + cyclo[CCHCHCHCH]*, in the dose and purge of Si2H6. Its barrier on the bare face is 2.93 eV. Made ten times faster both ways, it raises the growth a few cycles later from 3.5e-06 to 3.5e-05, the most of 3 tried that pile up no residue. Over the last 20 of 200 more cycles the mean growth is 3.5e-05 with that haste, and 3.5e-06 without. It makes a bare adatom, which real growth may not need."}}, "RPBE": {"outcomes": {"50 to 400 °C": "no growth of MoSi2", "425 to 550 °C": "no growth of MoSi2, with solid SiC favoured", "575 to 650 °C": "no growth of MoSi2"}, "°C": [100, 150, 200, 250, 300, 350, 400], "Mo in a cycle": [0, 0, 0, 0, 0, 0, 0], "Si in a cycle": [0, 0, 0, 0, 0, 0, 0], "Mo from the precursor alone, with no sink for its carbon": [0, 0, 0, 0, 0, 0, 0], "Mo from the precursor alone, if its residues can form solids, and its carbon graphite, with no barrier": [0, 0, 0, 0, 0, 0, 0], "C left in broken ligands by its first dose": [0, 0, 0, 0, 0, 0, 0.0072], "at_400_°C_where_the_cycles_give_no_growth": {"left_on_each_nm2": {"Si*": 6.4, "Mo(cyclo[CCHCHCHCH])*": 0.12, "H*": 0.051}, "most_limiting_step": "The face is still slowly filling with C, of which the doses remove less than they bring."}}, "rev-vdW-DF2, if every adsorbate crowds every other": {"50 to 200 °C": "no growth of MoSi2", "225 to 625 °C": "no growth of MoSi2, with solid SiC favoured", "650 °C": "no growth of MoSi2"}}, "one_simulated_cycle": {"about": "Cycle 5 of rev-vdW-DF2's simulation at 650 °C, on each nm². Only the largest amounts are given.", "doses": [{"dose": "MoH2Cp2", "gases_given_off_less_taken_up": {"C2H2(g)": 0.51, "H2(g)": 0.34, "MoH2Cp2(g)": -0.32, "CpH(g)": 0.21}, "left_after_its_purge": {"Si*": 17, "Mo(cyclo[CCHCHCHCH])*": 3.1}, "change_in_solids": {"MoSi2(s)": 0.1}}, {"dose": "Si2H6", "gases_given_off_less_taken_up": {"H2(g)": 0.82, "C2H2(g)": 0.54, "Si2H6(g)": -0.32, "CpH(g)": 0.0074}, "left_after_its_purge": {"Si*": 17, "Mo(cyclo[CCHCHCHCH])*": 2.9}, "change_in_solids": {"MoSi2(s)": 0.21}}]}, "simulated_window_up_to_400_°C": {"rev-vdW-DF2": "none", "r²SCAN+rVV10": "none", "optB88-vdW": "none", "RPBE": "none", "agreement": "No functional has one.", "rev-vdW-DF2, if every adsorbate crowds every other": "none"}}